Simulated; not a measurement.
{"formula": "TiSnO3", "space_group": "P2_1/m", "property": "point defect", "of": {"defect": "interstitial H"}, "method": {"name": "r²SCAN+rVV10 supercell at one k-point, searched from several starting structures in PBEsol, relaxed in VASP, given its energies by single points in our DFT code, corrected for its size, and set against HSE06's band edges", "program": "VASP 6.6.1 for the supercells' structures, with our DFT code for their energies, our DFT code for the band edges and the permittivity, and pydefect 0.10.1 for the correction", "known_error": "This sort of defect wasn't checked systematically, but donors' levels deeper than 0.1 eV were 0.4 eV from measured ones on average, and anion vacancies' 0.6 eV; formation energies were 0.5 eV off for Schottky and Frenkel pairs, nearly all in halides, and a like calculation of neutral oxygen vacancies was 0.8 eV off. All those tests but the oxygen vacancies' had VASP's energies for the supercells, and not our DFT code's. The cells weren't relaxed again in our DFT code, which would usually change the energies only slightly. A capture's relaxation and emission peak are more sensitive to that."}, "notes": ["Charges from +1 to −3 were calculated, in a supercell of 60 atoms whose images lie 9.6 Å apart. There, at one mean-value k-point, away from Γ, VASP relaxed 18 defect structures with PBEsol, and then, with r²SCAN+rVV10, the best at each charge that the defect held. A relaxation stops, often at its first step in the second functional, once it is predicted to gain under 4 meV more in the first or 8 meV in the second, and that gain is counted. One that runs out of steps may have up to 50 meV left. The size correction (after Kumagai and Oba) uses a static permittivity of 11 to 38 by axis.", "The remaining notes are on the crystal's structure and ground state.", "The gap in r²SCAN+rVV10 is typically 20 to 30% too narrow, by our tests."], "caution": "Some of these results are doubtful; see the notes after them.", "structure": {"cell": {"a": 6.151, "b": 3.658, "c": 6.702, "beta": 111.4}, "sites": [["Ti", "2e", 0.0178, 0.25, 0.1936], ["Sn", "2e", 0.4196, 0.25, 0.7225], ["O", "2e", 0.0532, 0.25, 0.902], ["O", "2e", 0.3091, 0.25, 0.3865], ["O", "2e", 0.8059, 0.25, 0.3269]], "relaxed_in": "r²SCAN+rVV10", "starting_structure": "a calculated one from the Alexandria database"}, "values": {"host_band_gap_eV": 3.09, "stable_charges": [1, 0, -1], "further_charges_may_be_stable": true, "transition_levels": [{"charges": "+1/0", "above_valence_band_eV": 2.19, "below_conduction_band_eV": 0.9, "kind": "electron localised at the defect"}, {"charges": "0/-1", "above_valence_band_eV": 2.26, "below_conduction_band_eV": 0.82}], "formation_energy_with_fermi_level_at_valence_band_top_eV": {"+1": -0.51, "0": 1.68, "-1": 3.94}, "formation_energy_with_fermi_level_in_mid_gap_eV": 1.03, "growth_for_these_energies": {"favours_the_defect": "most", "chemical_potentials_from_elements_at_0_K_eV": {"H": -0.71}, "in_equilibrium_with": ["H₂ gas at 1000 K and 1 bar"]}, "unpaired_electrons": {"+1": 0, "0": 1, "-1": 0}, "capture_of_a_carrier": {"charge_before": 0, "captures": "hole", "zero_phonon_line_eV": 2.19, "relaxation_energy_eV": 0.75, "mean_phonon_energy_meV": 76, "huang_rhys_factor": 9.9, "classical_barrier_to_nonradiative_capture_eV": 0.69, "emission_peak_if_radiative_eV": 1.44, "emission_width_at_300_K_eV": 0.59}}, "ground_state": {"method": "r²SCAN+rVV10", "program": "our DFT code", "energy_above_hull_meV_per_atom": 68, "magnetic_order": "none"}, "notes_on_the_results": {"notes": ["Aligned by the mean electrostatic potential, HSE06's valence-band top lies 0.28 eV below r²SCAN+rVV10's, and its conduction-band bottom 0.60 eV above r²SCAN+rVV10's, whose gap is 2.20 eV with the supercell's settings. These values leave out spin–orbit coupling, which hardly changes the ground state's gap. Unless it is said below, a deep level stays put while those edges move, so its depth changes by that edge's shift.", "The formation energies and levels are from single points in our DFT code with r²SCAN+rVV10, at the same k-point, on the structures that VASP relaxed: the perfect cell's and the defect's at charges of +1, 0, −1, −2 and −3, and also as the trapped electron distorts it. The elements' energies are our DFT code's too, as the chemical potentials are. The structures, the spins, the orbitals that decide which states count and the relaxation that follows a capture are VASP's. So are r²SCAN's own gap and band edges above, and the energy by which the perfect crystal traps a carrier, which therefore compares only roughly with the energies here.", "At the level (+1/0) the electron is localised on a single Ti (one with 5 O neighbours). Its energy is taken from the orbital that it fills, in the distorted cell with that orbital empty, since r²SCAN would spread it out, and moves with the conduction-band bottom from r²SCAN to HSE06.", "At a charge of +1, it has 1 O at 0.98 Å. At a charge of −1, it has 2 Ti at 1.85 to 2.11 Å, 1 Sn at 2.19 Å and 2 O at 2.20 to 2.23 Å. At a charge of −2, with one unpaired electron and 84% of the atoms' spin on three Ti, it has 2 Ti at 1.85 to 2.12 Å, 1 O at 2.15 Å and 1 Sn at 2.18 Å. At a charge of −3, it has 2 Ti at 1.77 Å, and one O atom has moved 0.8 Å away from it. At a charge of 0 the defect has the localised electron. 83% of its orbital is on one Ti. The Ti's 5 bonds to O, of 1.76 to 1.98 Å, lengthen by between 0.05 and 0.10 Å.", "At a charge of 0 the defect can capture a hole from the valence-band top, which frees 2.19 eV. The atoms then move, by 1.7 amu^½ Å in mass-weighted distance, and give 0.75 eV to phonons, so the emission peaks at 1.44 eV. Of that relaxation, 0.26 eV is the correction for the cell's size, mostly for the ions' polarisation beyond it. The motion and its forces are only those within the cell. By the forces that set off that motion, the phonons' mean energy is 76 meV, and so the Huang–Rhys factor is 9.9. That makes the band 0.56 eV wide at half its height in the cold, and 0.59 eV at 300 K. The two states' parabolas cross 0.69 eV up, which is the classical barrier to capture without light. Any error in HSE06's gap passes into these energies. Stiff modes rule the phonons' mean energy, so the Huang–Rhys factor is a lower bound. The hole is taken from its band's edge, though by this method it first traps itself in this crystal, by perhaps 0.30 eV, which would lower the zero-phonon line by as much. In our tests in GaN, this method's emission peaks were 0.15 to 0.9 eV too low.", "A charge more negative than −1 would be unusual for this defect, and isn't counted. Its last electrons may be trapped on the host's atoms beside it. By this method an electron also traps itself in the perfect crystal, by 0.47 eV, so no more than the rest of its depth binds it to the defect. Whether a charge more negative than −1 is stable isn't known, since that turns on an energy that this method can't give.", "These numbers aren't settled, and are only for information. With the Fermi level at the valence-band top, the formation energy came out at 6.42 eV at a charge of −2 and 9.10 eV at −3. Counted from the valence-band top, the runs put the level (−1/−2) at 2.49 eV and the level (−2/−3) at 2.67 eV.", "H₂ is taken as no richer than at 1000 K and 1 bar, and all else is at 0 K. Steam and hydrogen's other gaseous compounds are counted only as solids at 0 K, so in a crystal that hydrogen reduces easily the true formation energy is higher. With the Fermi level less than 0.51 eV above the valence-band top its energy is below zero, so it would form until it had pushed the Fermi level back.", "The charge 0 is stable by only 0.04 eV, which is within this method's error, so it may not be stable at all. Only its likeliest places were calculated, so a lower one may have been missed. Only the nearest neighbours are listed, so longer bonds may be left out. In such a compound of Ti, HSE06's gap may be too wide as well as too narrow, and the levels' depths err with it. The edges' error also passes into the formation energies of charged states, and of those with a shallow or localised carrier.", "The remaining notes are on the crystal's structure and ground state.", "Another structure of this formula, one from the Materials Project in space group R-3, lies 41 meV per atom below the crystal."]}, "run_times": {"this_property": ["Our DFT code, r²SCAN single point, 2 runs (10 atoms): 5 s (80 k-points) and 7 s (270 k-points) on 4 vCPUs (AMD EPYC).", "Our DFT code, r²SCAN single point with band energies, 2 runs (10 atoms, 80 k-points): 5 s (bands at 19 k-points) and 9 s (bands at 138 k-points) on 4 vCPUs (AMD EPYC).", "Our DFT code, HSE06 single point with band energies (10 atoms, 80 k-points, bands at 5 k-points): 61 s on 16 vCPUs (AMD EPYC).", "Our DFT code, r²SCAN single point with band energies (10 atoms, 128 k-points, bands at 4 k-points): 8 s on 4 vCPUs (AMD EPYC).", "Our DFT code, r²SCAN DFPT Γ-point phonons, permittivity and Born charges with their ground state (10 atoms, 96 k-points, further k-points of its own for the field's response): 33 s on 16 vCPUs (Intel Xeon).", "pydefect, finite-size charge corrections, 27 runs: 2 to 3 s each on 4 vCPUs (AMD EPYC), summing to 63 s.", "Our DFT code, r²SCAN+rVV10 single point, 7 runs (1 k-point): from 58 s (61 atoms, charged cell) to 1.8 min (61 atoms, spin-polarised, charged cell) on 4 vCPUs (Intel Xeon), summing to 8.7 min.", "Our DFT code, r²SCAN+rVV10 single point with band energies, 2 runs (10 atoms, 128 k-points): 17 s (bands at 4 k-points) and 18 s (bands at 16 k-points) on 4 vCPUs (Intel Xeon).", "Its runs, timed or not, include those on the perfect crystal, and any on an element, but not those behind its hull of competing phases."]}}